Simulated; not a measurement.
{"formula": "Gd3BiO4Br4", "space_group": "Amm2", "property": "electric field gradients and quadrupole couplings", "method": {"name": "r²SCAN+rVV10", "program": "dft", "known_error": "In our tests on 74 crystals, none a known magnet or with a U, 83 quadrupole couplings lay typically 10% from the measured ones, but small ones can be far off, and in four salts with nearly degenerate d orbitals Fe's Mössbauer splittings were mostly 1.6 to 3 times too large."}, "notes": ["The gradients are for atoms at rest. Vzz is the tensor's principal value of largest size. A coupling is the size of eQVzz/h, for the isotope's tabulated quadrupole moment Q (Stone, IAEA, INDC(NDS)-0833, 2021, and for Bi arXiv:2503.19488). A site's number counts its element's sites in the structure's order. The gradients are calculated with harder PAW data than usual, which can change the gradients at elements other than Bi by about a tenth.", "Spin–orbit coupling is left out, which can move the gradients at and beside Gd and Bi. In our tests it moved some heavy elements' by next to nothing, and Bi's in Bi₂Se₃ by over half.", "The gradient at Gd1 and Gd2 is less sure than the known error says: in our tests on three metals, Gd's was 0.4 to 1.6 times the measured one.", "The gradients are those of the magnetic state, whose order, uneven filling of the orbitals or slight distortion can give a site a gradient or an asymmetry that the structure's symmetry forbids. Where it makes a site's atoms differ, the largest is given. An NQR line leaves out the hyperfine field of that order, which would split it.", "The remaining notes are on the crystal's structure and ground state.", "Without spin–orbit coupling, a wide gap in r²SCAN+rVV10 of an oxide of Bi is typically within about 10% of the measured edge of absorption.", "With spin–orbit coupling a gap in r²SCAN+rVV10 is usually too narrow, so it needn't be nearer the real one than the gap without.", "r²SCAN+rVV10 can choose the wrong magnetic order, or give one to a crystal that really has none."], "caution": "Some of these results are doubtful; see the notes after them.", "structure": {"cell": {"a": 3.884, "b": 7.8, "c": 16.206}, "sites": [["Gd", "2a", 0, 0, 0], ["Gd", "4e", 0.5, 0.248, 0.1463], ["Bi", "2a", 0, 0, 0.5003], ["O", "2b", 0.5, 0, 0.0752], ["O", "2b", 0.5, 0, 0.5728], ["O", "4d", 0, 0.2465, 0.5734], ["Br", "2a", 0, 0, 0.2436], ["Br", "2a", 0, 0, 0.7402], ["Br", "4e", 0.5, 0.2321, 0.9011]], "relaxed_in": "r²SCAN+rVV10", "starting_structure": "a calculated one, made by putting other elements into a structure from the Materials Project or the Crystallography Open Database and relaxing it with the learned potential PET-OMat"}, "values": {"sites": {"Gd1": {"Vzz_1e21_V_per_m2": 12.5, "asymmetry": 0.16, "isotope": "155Gd", "quadrupole_coupling_size_MHz": 383, "highest_NQR_line_MHz": 192}, "Gd2": {"Vzz_1e21_V_per_m2": 13.5, "asymmetry": 0.03, "isotope": "155Gd", "quadrupole_coupling_size_MHz": 416, "highest_NQR_line_MHz": 208}, "Bi": {"Vzz_1e21_V_per_m2": -19.6, "asymmetry": 0.09, "Vzz_axis": "along c", "isotope": "209Bi", "quadrupole_coupling_size_MHz": 201, "highest_NQR_line_MHz": 33.4}, "O1": {"Vzz_1e21_V_per_m2": 0.73, "asymmetry": 0.34, "isotope": "17O", "quadrupole_coupling_size_MHz": 0.453, "highest_NQR_line_MHz": 0.133}, "O2": {"Vzz_1e21_V_per_m2": -4.12, "asymmetry": 0.88, "isotope": "17O", "quadrupole_coupling_size_MHz": 2.55, "highest_NQR_line_MHz": 0.687}, "O3": {"Vzz_1e21_V_per_m2": 3.93, "asymmetry": 0.21, "isotope": "17O", "quadrupole_coupling_size_MHz": 2.43, "highest_NQR_line_MHz": 0.724}, "Br1": {"Vzz_1e21_V_per_m2": -7.45, "asymmetry": 0.06, "isotope": "79Br", "quadrupole_coupling_size_MHz": 55.6, "highest_NQR_line_MHz": 27.8}, "Br2": {"Vzz_1e21_V_per_m2": -8.95, "asymmetry": 0.07, "isotope": "79Br", "quadrupole_coupling_size_MHz": 66.8, "highest_NQR_line_MHz": 33.4}, "Br3": {"Vzz_1e21_V_per_m2": -3.76, "asymmetry": 0.22, "isotope": "79Br", "quadrupole_coupling_size_MHz": 28.1, "highest_NQR_line_MHz": 14.1}}}, "ground_state": {"method": "r²SCAN+rVV10", "program": "dft", "energy_above_hull_meV_per_atom": 0, "magnetic_order": "antiferromagnetic", "kind_of_order_is_decided_in_this_method": false}, "notes_on_the_results": {"notes": ["By Löwdin's projections, Bi's p orbital along the axis of Vzz holds 0.63 electrons, and the two across it 0.54 each on average. These counts move charge from anions to cations, so they compare only between sites with like neighbours, and to about 0.03 electron. In our tests an imbalance of under 0.2 electron followed the gradient poorly.", "Where the asymmetry is near 1, Vzz's sign and axis say little.", "The remaining notes are on the crystal's structure and ground state.", "The crystal's relaxation moved far from the starting structure.", "The magnetic order is undecided, since the lowest states are too close to rank with confidence.", "The gap depends on the order: in r²SCAN+rVV10 and on the same k-points, another state, with a net moment of 7.0 μB per formula unit, has a gap that is 0.08 eV narrower."]}, "run_times": {"this_property": ["r²SCAN+rVV10 single point with electric field gradients (24 atoms, 120 k-points, spin-polarised, 800 eV cutoff): 11 min on 16 vCPUs (Intel Xeon).", "r²SCAN+rVV10 single point (24 atoms, 120 k-points, spin-polarised): 5.7 min on 16 vCPUs (Intel Xeon).", "Together these used 4.4 vCPU-hours."]}}